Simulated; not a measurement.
{"formula": "MgNb2O6", "space_group": "Pbcn", "property": "point defect", "of": {"defect": "Pm on Mg's site"}, "method": {"name": "HSE06 supercell at one k-point, with the atoms relaxed from where r²SCAN left them after a search in PBEsol, and corrected for its size, with r²SCAN's changes of energy in a larger supercell of 288 atoms, with the 4f electrons of Pm held in the core, as many as Pm³⁺ has", "program": "VASP 6.6.1, with our DFT code for the band gap and the permittivities, and pydefect 0.10.1 for the correction", "known_error": "This sort of defect wasn't checked systematically, but donors' levels deeper than 0.1 eV were 0.3 eV from measured ones on average, and anion vacancies' 0.5 eV; any level at which the 4f shell of Pm gains or loses an electron is missing, and so is any charge that needs one; those tests had no larger supercell and no relaxation in the hybrid."}, "notes": ["Charges from +1 to −1 were calculated, in a supercell of 144 atoms whose images lie 11.4 Å apart. There, at one mean-value k-point, away from Γ, VASP relaxed 14 defect structures with PBEsol, and then, with r²SCAN, the best at each charge that the defect held. A relaxation stops, often at its first step in the second functional, once it is predicted to gain under 4 meV more in the first or 8 meV in the second, and that gain is counted. One that runs out of steps may have up to 50 meV left. The size correction (after Kumagai and Oba) uses a static permittivity of 14 to 32 by axis.", "Only the nearest neighbours are listed, so longer bonds may be left out.", "In such a compound of Nb, HSE06's gap may be too wide as well as too narrow, and the levels' depths err with it.", "The remaining notes are on the crystal's structure and ground state.", "In a wide-gap oxide of Ti, V, Nb, Ta, Mo or W, the gap in r²SCAN is typically 0 to 15% below the measured edge of absorption, by our tests."], "caution": "Some of these results are doubtful; see the notes after them.", "structure": {"cell": {"a": 14.218, "b": 5.716, "c": 5.028}, "sites": [["Mg", "4c", 0, 0.1655, 0.25], ["Nb", "8d", 0.1597, 0.3161, 0.748], ["O", "8d", 0.0793, 0.1154, 0.5904], ["O", "8d", 0.0958, 0.3948, 0.0714], ["O", "8d", 0.2444, 0.375, 0.4202]], "relaxed_in": "r²SCAN", "starting_structure": "a measured one from the Crystallography Open Database"}, "values": {"host_band_gap_eV": 5.31, "stable_charges": [1, 0], "further_charges_may_be_stable": true, "transition_levels": [{"charges": "+1/0", "above_valence_band_eV": 4.4, "below_conduction_band_eV": 0.91}], "capture_of_a_carrier": {"charge_before": 0, "captures": "hole", "zero_phonon_line_eV": 4.4, "relaxation_energy_eV": 0.96, "mean_phonon_energy_meV": 82, "huang_rhys_factor": 11.6, "classical_barrier_to_nonradiative_capture_eV": 3.1, "emission_peak_if_radiative_eV": 3.44, "emission_width_at_300_K_eV": 0.69}}, "ground_state": {"method": "r²SCAN", "program": "our DFT code", "energy_above_hull_meV_per_atom": 0, "magnetic_order": "none"}, "notes_on_the_results": {"notes": ["VASP then relaxed the perfect cell and three of the defect's structures in HSE06, on the same lattice. The perfect cell's atoms moved by up to 0.03 Å, which gained 0.37 eV, and the defect's structures were given the same moves beforehand. The valence-band top is the perfect cell's highest level, moved by r²SCAN's step from its k-point to the true top. The gap of 5.31 eV is HSE06's by our DFT code on r²SCAN's structure, plus the 0.11 eV by which relaxing widened it at the cell's k-point.", "With r²SCAN, VASP also relaxed the states that are stable or nearly so in a larger supercell, of 288 atoms whose images lie 15.2 Å apart, and corrected them likewise. That changed their energies by −0.05 eV at +1 and −0.08 eV at 0. HSE06 wasn't run in that cell, and its energies at those charges are given the same changes.", "As the Fermi level rises through the gap, the defect's charge goes from +1 to 0. (+1/0) lies 4.40 eV above the valence-band top and 0.91 eV below the conduction-band bottom. No negative state was found to be stable in the gap (but no starting structure put a second electron into the first one's distortion).", "Counting from the valence-band top, the study from r²SCAN's energies, in HSE06's gap of 5.20 eV on r²SCAN's structure, has (+1/0) at 4.36 eV. That study's energy at a charge of 0 isn't plain r²SCAN's, whose self-interaction tends to spread a carrier. The trapped electron's energy is taken from its orbital, as calculated in the same structure without that carrier.", "At a charge of +1, it has 6 O at 2.18 to 2.37 Å, where Mg had 6 O at 2.08 to 2.13 Å. At a charge of 0, with one unpaired electron and 81% of the atoms' spin on one Nb, it has 6 O at 2.17 to 2.38 Å, where Mg had 6 O at 2.08 to 2.13 Å, and lies 0.3 Å off the site.", "At a charge of 0 the run of a structure that isn't among the stable ones in r²SCAN didn't finish soundly, and is left out.", "The defect's own relaxation in HSE06 gained 0.05 eV at +1 and 0.04 eV at 0. With self-interaction taken out, the study in r²SCAN traps an electron 0.84 eV from the conduction-band bottom, at a charge of 0. Methods can differ by half an eV or more on such a carrier, even on one structure.", "At a charge of 0 the defect can capture a hole from the valence-band top, which frees 4.40 eV. The atoms then move, by 2.0 amu^½ Å in mass-weighted distance, and give 0.96 eV to phonons, so the emission peaks at 3.44 eV. Of that relaxation, 0.24 eV is the correction for the cell's size, mostly for the ions' polarisation beyond it. The motion and its forces are only those within the cell. By the forces that set off that motion, the phonons' mean energy is 82 meV, and so the Huang–Rhys factor is 12. That makes the band 0.66 eV wide at half its height in the cold, and 0.69 eV at 300 K. The two states' parabolas cross 3.1 eV up, which is the classical barrier to capture without light. Any error in HSE06's gap passes into these energies. Stiff modes rule the phonons' mean energy, so the Huang–Rhys factor is a lower bound. This isn't the light of a transition within Pm's own d or f shells, which wasn't calculated. In our one test, HSE06 put the emission of C in GaN 0.6 eV too low.", "The 4f electrons of Pm are held in the core, so any band edge, level or trapping that they would bring is left out. At a charge of −1 the extra electrons spread widely from each of the search's usual starting structures that settled in PBEsol, whose conduction band lies too low. So four distorted starting structures were relaxed again at a k-point where that band lies 0.07 eV higher. None gave a settled structure with those electrons localised in the gap. A DX centre isn't ruled out."]}, "run_times": {"this_property": ["Our DFT code, r²SCAN single point (36 atoms, 24 k-points): 10 s on 4 vCPUs (AMD EPYC 9R45).", "Our DFT code, HSE06 single point with band energies (36 atoms, 18 k-points, bands at 6 k-points): 3.7 min on 16 vCPUs (AMD EPYC).", "Our DFT code, r²SCAN single point with band energies (36 atoms, 50 k-points, bands at 4 k-points): 7 s on 16 vCPUs (AMD EPYC).", "Our DFT code, r²SCAN DFPT Γ-point phonons, permittivity and Born charges with their ground state (36 atoms, 24 k-points, further k-points of its own for the field's response): 1.8 min on 16 vCPUs (Intel Xeon).", "pydefect, finite-size charge corrections, 26 runs: 2 to 8 s each on 4 vCPUs, summing to 87 s.", "Its runs, timed or not, include those on the perfect crystal, and the semilocal search for the defect's structures."]}}